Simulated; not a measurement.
{"formula": "ZrRhGe", "space_group": "P-62m", "property": "Bader charges", "method": {"name": "r²SCAN, with Bader's analysis of the density", "program": "our DFT code", "known_error": "In our tests on over 100 crystals, our DFT code's and VASP's mean charges of an element differed by 0.01 e in the median, and by about 0.3 e at most, in perchlorates, where our DFT code's match a calculation with all the electrons."}, "notes": ["Sites are numbered by element in the order of the structure's list, and are given only where an element's atoms differ by 0.05 e or more.", "A Bader charge is not an oxidation state: in a salt it's usually smaller, and in an alloy it also counts how the atoms share the space.", "Our own script averages the atoms' charges, and gives any maximum of the density on a bond between two like atoms of a non-metal or metalloid to those atoms.", "Electrons between the atoms, as in an electride, count as an atom's unless the density has a maximum there."], "caution": "The crystal's structure or ground state is in some doubt; see the notes after the results.", "values": {"mean_charges_e": {"Zr": 1.62, "Rh": -0.9, "Ge": -0.72}, "charges_of_unlike_sites_e": {"Ge1": -0.25, "Ge2": -0.95}, "mean_basin_volumes_Å3": {"Zr": 13.9, "Rh": 18.8, "Ge": 17.2}}, "structure": {"cell": {"a": 6.603, "c": 3.965}, "sites": [["Zr", "3f", 0.4252, 0, 0], ["Rh", "3g", 0.7543, 0, 0.5], ["Ge", "1a", 0, 0, 0], ["Ge", "2d", "1/3", "2/3", 0.5]], "relaxed_in": "r²SCAN", "starting_structure": "a calculated one from the Open Quantum Materials Database"}, "ground_state": {"method": "r²SCAN", "program": "our DFT code", "energy_above_hull_meV_per_atom": 18, "magnetic_order": "none"}, "notes_on_the_results": {"notes": ["The remaining notes are on the crystal's structure and ground state.", "The crystal lies 18 meV per atom above another structure of this formula, one from the Materials Project in space group Pnma."]}, "run_times": {"this_property": ["Our DFT code, r²SCAN single point with Bader charges (9 atoms, 832 k-points): 42 s on 4 vCPUs (Intel Xeon)."]}}